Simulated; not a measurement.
{"formula": "Mg3Sn2O7", "space_group": "Cmc2_1", "property": "surface energy and band edges", "of": {"face": "(1 1 0)", "terminations": ["O, with Mg at 0.48 Å and O at 0.82 Å beneath it as cut", "O, with Sn at 0.77 Å beneath it as cut"]}, "method": {"name": "r²SCAN on a slab, with HSE06 for the band edges that are marked so", "program": "dft", "known_error": "In our tests on ten faces, ionisation energies were on average 0.4 eV off in HSE06 and 0.8 in r²SCAN, and up to 1.1 and 1.7 too low (MgO), and seven faces' affinities 0.3 and 0.4 eV off on average, and up to 0.9 and 1.2; the surface energy is untested."}, "notes": ["The band edges are the crystal's own, and leave out the face's states in the gap, which either side may hold.", "The cut isn't flat, but goes round some atoms.", "The slab's two sides differ, so its energy and stress are their means, and any pair of numbers is in the order of the terminations.", "The slab is bare and stoichiometric. A learned potential (PET-OMat) chose its cut and starting positions, from which r²SCAN relaxed it, with its middle held. A reconstruction may have been missed.", "The values leave out spin–orbit coupling.", "The remaining notes are on the crystal's structure and ground state.", "The gap in r²SCAN is typically 20 to 30% too narrow, by our tests."], "caution": "Some of these results are doubtful; see the notes after them.", "structure": {"cell": {"a": 18.393, "b": 5.312, "c": 5.421}, "sites": [["Mg", "4a", 0, 0.2394, 0], ["Mg", "8b", 0.2002, 0.2651, 0.0958], ["Sn", "8b", 0.1054, 0.2523, 0.5374], ["O", "4a", 0, 0.1225, 0.625], ["O", "8b", 0.077, 0.411, 0.2026], ["O", "8b", 0.1371, 0.0691, 0.8491], ["O", "8b", 0.2075, 0.3806, 0.4626]], "relaxed_in": "r²SCAN", "starting_structure": "a calculated one from the Alexandria database", "slab": {"atoms": 96, "thickness_A": 20.4, "surface_cell": {"a": 5.42, "b": 9.57, "gamma": 90.0}}}, "values": {"mean_surface_energy_J_per_m2": 1.66, "ionisation_energy_eV": [7.13, 7.39], "electron_affinity_eV": [3.85, 4.12], "ionisation_energy_hse06_eV": [7.86, 8.12], "electron_affinity_hse06_eV": [3.62, 3.88], "filled_surface_states_above_valence_top_eV": 0.59, "empty_surface_states_below_conduction_bottom_eV": 0.32, "mean_tensile_surface_stress_averaged_over_directions_N_per_m": 0.2, "outer_atoms_move_out_from_slab_middle_A": [{"O": -0.07}, {"O": -0.01}]}, "ground_state": {"method": "r²SCAN", "program": "dft", "energy_above_hull_meV_per_atom": 70, "magnetic_order": "none"}, "notes_on_the_results": {"notes": ["Relaxing forms new Mg–O bonds of 2.03 Å in place of severed ones.", "Relaxed in a learned potential, the crystal itself gains a little by distorting, which may have lowered this surface energy by up to 0.10 J/m².", "The cut breaks 9.6 Mg–O (2.01 to 2.53 Å) and 9.6 Sn–O (2.07 to 2.11 Å) bonds per nm², besides 7.7 Mg–O (2.80 to 2.84 Å) contacts, for the two new faces together.", "Another cut of this face gives 1.63 J/m², as the mean of its two sides."]}, "run_times": {"this_property": ["The learned potential PET-OMat, first guess at the structure, which DFT may not use (24 atoms): 17 s on 4 vCPUs (AMD EPYC).", "The learned potential PET-OMat, screening and relaxations of candidate slabs, 4 runs (at most 128 atoms): from 1.7 min (1 face) to 9.2 min (14 faces) on 16 vCPUs, summing to 17 min.", "r²SCAN relaxation in a fixed cell (48 atoms, 12 k-points, cell with vacuum, 7 steps): 91 s on 4 vCPUs (Intel Xeon 6975P-C).", "r²SCAN single point, 4 runs: from 12 s (24 atoms, 48 k-points) to 2.5 min (24 atoms, 792 k-points) on 4 vCPUs, summing to 4.0 min.", "r²SCAN relaxation in a fixed cell, 5 runs (cell with vacuum): from 22 s (72 atoms, 12 k-points, 6 steps) to 76 s (96 atoms, 6 k-points, 8 steps) on 16 vCPUs, summing to 3.6 min.", "r²SCAN single point, 14 runs: from 9 s (72 atoms, 6 k-points, cell with vacuum) to 4.4 min (120 atoms, 55 k-points, cell with vacuum) on 16 vCPUs, summing to 16 min.", "r²SCAN single point, 3 runs: from 29 s (24 atoms, 80 k-points) to 39 s (48 atoms, 9 k-points, cell with vacuum) on 4 vCPUs (Intel Xeon), summing to 1.7 min.", "r²SCAN single point with band energies, 3 runs (cell with vacuum): from 64 s (72 atoms, 16 k-points, bands at 28 k-points) to 3.0 min (96 atoms, 12 k-points, bands at 22 k-points) on 16 vCPUs (Intel Xeon), summing to 6.0 min.", "r²SCAN single point with band energies (24 atoms, 36 k-points, bands at 1 k-point): 21 s on 4 vCPUs (Intel Xeon).", "HSE06 single point with band energies (24 atoms, 36 k-points, bands at 1 k-point): 40 s on 16 vCPUs (Intel Xeon).", "HSE06 single point with band energies (24 atoms, 36 k-points, bands at 1 k-point): 1.7 min on 16 vCPUs (Intel Xeon).", "HSE06 single point, 3 runs (cell with vacuum): from 93 s (48 atoms, 9 k-points) to 3.2 min (72 atoms, 6 k-points) on 16 vCPUs (Intel Xeon), summing to 7.1 min.", "Together these used 14 vCPU-hours.", "These runs were for 5 cuts of its faces together."]}}